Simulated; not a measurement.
{"material": "amorphous Si₈₂Al₁₈ oxide", "nominal_atomic_percent": {"Al": 6.19, "O": 65.64, "Si": 28.18}, "how_its_cells_were_made": "The learned potential PET-MAD-S 1.6 cooled 6 melts of about 99 atoms (starting temperature 3800 to 4400 K) at 83 to 97 K/ps, with its pressure corrected to DFT's, to 45% of their starting temperature, and then to 300 K in a few ps. VASP, in r²SCAN+rVV10 without spin, then relaxed each glass's atoms and volume at 0 K. Springs kept the hot anions from pairing. So fast a quench leaves more disorder than a real glass has, and the composition may really crystallise or unmix.", "cell": "Number 6 of 6. One cell's values scatter about the glass's.", "atoms_in_the_cell": {"Al": 6, "O": 65, "Si": 28}, "structure": {"method": "A learned potential's quench, last relaxed in r²SCAN+rVV10 by our DFT code.", "cubic_cell_side_angstrom": 11.299, "positions_angstrom": {"Al": [[2.97, 2.61, 3.86], [10.21, 3.39, 2.38], [2.74, 8.0, 2.78], [1.97, 8.99, 11.14], [0.98, 8.64, 8.44], [7.33, 9.54, 4.53]], "O": [[1.69, 7.96, 9.82], [2.07, 9.21, 7.23], [9.44, 5.28, 7.85], [10.64, 0.91, 8.13], [1.82, 6.56, 3.12], [10.91, 2.59, 1.0], [5.83, 8.9, 7.84], [0.39, 5.1, 9.34], [4.19, 0.54, 1.34], [4.42, 1.24, 3.86], [5.48, 3.9, 10.3], [8.79, 10.96, 9.54], [11.24, 7.17, 7.71], [3.92, 1.71, 10.35], [0.16, 0.21, 2.13], [3.25, 2.82, 5.74], [5.51, 4.04, 6.06], [1.82, 4.25, 4.52], [6.31, 4.67, 1.37], [0.29, 6.11, 5.25], [11.18, 8.75, 5.61], [10.33, 2.18, 3.64], [9.24, 7.06, 6.0], [7.83, 8.45, 9.81], [6.14, 10.75, 4.63], [8.34, 7.5, 0.88], [5.85, 8.39, 1.05], [0.63, 2.57, 6.35], [4.67, 6.96, 6.3], [7.82, 10.05, 0.58], [11.06, 4.82, 2.93], [4.52, 8.55, 10.06], [7.52, 8.87, 2.98], [6.27, 2.04, 1.81], [8.85, 9.92, 5.22], [5.38, 1.38, 6.25], [8.57, 3.58, 1.91], [3.67, 10.77, 5.73], [1.92, 0.56, 7.41], [4.01, 10.64, 8.35], [4.77, 6.24, 11.28], [1.99, 4.59, 7.33], [7.93, 4.83, 5.67], [1.16, 2.61, 8.87], [9.76, 6.72, 10.01], [4.37, 2.93, 8.14], [1.64, 1.57, 3.8], [1.81, 9.46, 3.0], [5.87, 5.87, 4.21], [4.21, 7.92, 3.71], [10.46, 9.34, 3.14], [11.04, 9.75, 8.89], [0.5, 9.24, 0.75], [7.25, 5.87, 10.44], [6.22, 10.56, 9.8], [6.46, 8.15, 5.36], [1.86, 1.46, 0.55], [6.71, 3.49, 3.77], [3.82, 3.05, 2.42], [3.19, 8.13, 0.99], [2.91, 4.21, 9.84], [2.77, 10.53, 10.84], [10.98, 0.41, 10.73], [7.12, 6.6, 7.46], [11.15, 11.22, 4.78]], "Si": [[2.89, 10.57, 7.16], [4.7, 2.78, 6.61], [1.62, 4.15, 8.89], [8.29, 7.11, 10.61], [4.92, 0.29, 5.13], [4.76, 1.72, 2.26], [0.86, 5.51, 3.82], [7.03, 3.45, 2.17], [10.38, 11.12, 9.33], [0.44, 9.78, 2.24], [0.28, 1.22, 0.67], [5.98, 5.17, 11.18], [10.53, 6.04, 8.8], [7.69, 10.04, 10.26], [5.08, 9.69, 9.06], [1.8, 3.64, 6.05], [7.4, 8.72, 1.43], [6.02, 7.65, 6.93], [0.15, 1.08, 3.7], [3.18, 0.67, 0.06], [6.52, 4.56, 4.92], [8.41, 5.9, 6.76], [10.84, 7.27, 6.06], [10.34, 9.82, 4.7], [5.15, 7.21, 4.73], [4.17, 3.17, 9.73], [4.61, 7.82, 0.2], [0.72, 1.59, 7.68]]}}, "density": {"method": "The volume that VASP's r²SCAN+rVV10 gave after the learned potential's quench.", "known_error": "It was 4% from the measured density (root mean square) in 45 oxide glasses and dense films.", "g_per_cm3": 2.29}, "thermal_conductivity": {"method": "Calculated by the harmonic theory of Allen and Feldman, in r²SCAN+rVV10 without spin, by our plane-wave PAW DFT code. That relaxed the cell's atoms again at its volume, to 0.003 eV/Å, and found its force constants by perturbation theory, at 500 eV and Γ. They were interpolated to 4×4×4 wavevectors, with the long-ranged forces of the Born charges. A mode's diffusivity sums its couplings to the others by the heat flux, and we gave that sum's delta function a Gaussian's standard deviation of 1.5 meV, which is four spacings of the lower half of the modes. The modes have Bose–Einstein statistics, and the structure is frozen at every temperature. Anharmonicity, the long free paths of sound waves, any electrons' heat and a film's interfaces are left out.", "known_error": "It usually reads low, and it failed its check on films. For about 55 bulk oxide glasses at room temperature, it gave a median 0.8 of the measured value, and 0.65 to 1.1 for eight in ten. About a quarter of those were measured as diffusivities, which we multiplied by our own heat capacities. For 19 oxide and nitride films the median was 0.8 too, but that range was 0.5 to 1.6, and it predicted the changes between one laboratory's films no better than assuming none. In–Zn and In–Ga–Zn oxides read 0.45 to 0.75, and no oxide of Hf or Zr could be checked. Other temperatures are nearly unchecked, and the cold values can be much lower still, as Si₃N₄'s was at 100 K.", "at_300_k_w_per_m_k": 0.893, "along_x_y_and_z_at_300_k_w_per_m_k": [0.915, 0.878, 0.886], "by_temperature_w_per_m_k": {"100 K": 0.437, "150 K": 0.614, "200 K": 0.737, "250 K": 0.826, "300 K": 0.893, "400 K": 0.985, "500 K": 1.04, "600 K": 1.08}}, "dielectric_response": {"method": "Perturbation theory in r²SCAN+rVV10 by our DFT code, on a shifted 2×2×2 mesh, with the ions' part from the harmonic modes at Γ. One soft mode can dominate that part in a cell.", "known_error": "These weren't themselves checked against measurements. In 356 oxide cells both constants were a median 2% above those of a method in VASP, whose static constant erred by about 25% against measured oxides. That one was 1.6 to 1.8 times too high for five of nine films with much La or Zr, and only 0.4 to 0.6 of the four highest measured constants, those of Nb₂O₅, SrTa₂O₆, LaLuO₃ and a bismuth borate.", "electronic_dielectric_constant": 2.19, "static_dielectric_constant": 4.11, "mean_born_charges_e": {"Al": 2.68, "O": -1.6, "Si": 3.14}}, "run_times": ["r²SCAN+rVV10 relaxation, perturbation theory with a field and Allen–Feldman sums in our DFT code (99 atoms): 491 s on 16 vCPUs (AMD EPYC)."]}